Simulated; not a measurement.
{"formula": "Li2Tl2NiF6", "space_group": "R-3m", "property": "band gap", "method": {"name": "HSE06, without phonons or spin–orbit coupling, but for the values that name the coupling", "program": "dft", "known_error": "In our tests on 44 magnetic insulators of 3d metals, HSE06 missed the measured gap, mostly an edge of absorption, by 0.7 eV on average, and was usually too wide."}, "notes": ["Whether the gap is direct is judged in the zone of the magnetic cell, which is twice as large as the crystal's primitive cell and folds its bands.", "Excitations within a partly filled d shell can absorb light far below this gap.", "That is with the moments along c, and is only an estimate, since a magnet's band edges may be other states in the two methods.", "The remaining notes are on the crystal's structure and ground state.", "r²SCAN+U can choose the wrong magnetic order, or give one to a crystal that really has none."], "caution": "The crystal's structure or ground state is in some doubt; see the notes after the results.", "structure": {"cell": {"a": 5.855, "c": 15.947}, "sites": [["Li", "6c", 0, 0, 0.4056], ["Tl", "6c", 0, 0, 0.2151], ["Ni", "3a", 0, 0, 0], ["F", "18h", 0.1581, 0.8419, 0.0772]], "relaxed_in": "r²SCAN+U (U = 2.4 eV on Ni)", "starting_structure": "a calculated one from the Alexandria database"}, "values": {"band_gap_eV": 5.25, "gap_type": "direct", "least_direct_gap_eV": 5.25, "band_gap_with_spin_orbit_eV": 5.05, "sizes_of_the_largest_moments_within_atomic_spheres_μB": {"Ni": 1.77}}, "ground_state": {"method": "r²SCAN+U", "program": "dft", "energy_above_hull_meV_per_atom": 75, "band_gap_eV": 4.5, "band_gap_with_spin_orbit_eV": 4.31, "magnetic_order": "antiferromagnetic", "kind_of_order_is_decided_in_this_method": false}, "notes_on_the_results": {"notes": ["The gap with spin–orbit coupling is HSE06's, less the 0.20 eV that the coupling takes from the gap in r²SCAN+U on this structure.", "The remaining notes are on the crystal's structure and ground state.", "The magnetic order is undecided, since the lowest states are too close to rank with confidence.", "The gap depends on the order: in r²SCAN+U and on the same k-points, another state, with a net moment of 2.0 μB per formula unit, has a gap that is 0.15 eV narrower."]}, "run_times": {"this_property": ["HSE06 single point with band energies (22 atoms, 25 k-points, bands at 3 k-points, spin-polarised): 65 s on 16 vCPUs (Intel Xeon)."]}}